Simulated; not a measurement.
{"formula": "Tl2PtCl6", "space_group": "Fm-3m", "property": "band gap under pressure", "method": {"name": "r²SCAN+rVV10, from cells of slightly less and more volume with the shape and atoms relaxed, at 0 K", "program": "dft", "known_error": "In our tests of r²SCAN on nine mostly stiff crystals without moments, the gap's dE/d ln V was on average 1.0 eV from the measured one and its dE/dP 7 meV per GPa, though a soft crystal's error per GPa can be many times that."}, "notes": ["The slopes leave out spin–orbit coupling, which can change them.", "The remaining notes are on the crystal's structure and ground state.", "In our tests on compounds of Rh, Ir, Pd, Pt or Au with oxygen or a halogen, the gap in r²SCAN+rVV10 was typically 30 to 50% narrower than HSE06's, which may itself be too wide."], "values": {"gap_slope_with_pressure_meV_per_GPa": -121, "gap_slope_with_log_volume_eV": 3.0, "least_direct_gap_slope_with_log_volume_eV": 2.89, "hydrostatic_bulk_modulus_GPa": 24.8}, "structure": {"cell": {"a": 9.694}, "sites": [["Tl", "8c", 0.25, 0.25, 0.25], ["Pt", "4a", 0, 0, 0], ["Cl", "24e", 0.2399, 0, 0]], "relaxed_in": "r²SCAN+rVV10", "starting_structure": "a measured one from the Crystallography Open Database"}, "ground_state": {"method": "r²SCAN+rVV10", "program": "dft", "energy_above_hull_meV_per_atom": 0, "band_gap_eV": 1.67, "band_gap_with_spin_orbit_eV": 1.61, "magnetic_order": "none"}, "notes_on_the_results": {"notes": ["With 2% less and more volume (steps of 0.02 in ln V), and the shape and atoms relaxed, the pressure changes by +0.53 and −0.46 GPa, which is a bulk modulus of 24.8 GPa.", "The r²SCAN+rVV10 gap changes by −61 meV when squeezed and by +59 meV when stretched, so dE/d ln V is 3.00 eV and dE/dP is −120.8 meV per GPa.", "The least direct gap changes by −58 meV when squeezed and by +57 meV when stretched, so its dE/d ln V is 2.89 eV and its dE/dP is −116.6 meV per GPa."]}, "run_times": {"this_property": ["r²SCAN+rVV10 relaxation in a fixed cell, 3 runs (9 atoms, 6×6×6 k-mesh): from 6 s (2 steps) to 22 s (3 steps) on 16 vCPUs (AMD EPYC), summing to 36 s.", "r²SCAN+rVV10 single point with band energies, 3 runs (9 atoms, 4×4×4 k-mesh, bands at 24 k-points): 11 s each on 4 vCPUs (AMD EPYC), summing to 33 s.", "Together these used 12 vCPU-minutes."]}}